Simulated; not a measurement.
{"formula": "B2O3", "space_group": "P2_12_12_1", "property": "elastic stiffness", "method": {"name": "r²SCAN, from the stresses under strains of about 1% with the atoms relaxed, at 0 K", "program": "dft", "known_error": "In our tests of r²SCAN on semiconductors and insulators without moments, the bulk modulus was typically 6% from the measured one (167 crystals), and the shear modulus 4%, mostly too high (57)."}, "notes": ["The constants are the independent ones, in Voigt's notation, with x along a and y in the plane of a and b.", "The first three moduli are a polycrystal's, as Hill's means of Reuss's and Voigt's bounds, and they give the sound speeds and the Debye temperature. The hydrostatic bulk modulus is a single crystal's, in the limit of zero pressure. The minimum conductivity is Cahill's estimate of what vibrations alone would carry in the same solid fully disordered, at high temperature, and isn't the crystal's.", "An elastically stable crystal can still have unstable vibrations.", "The remaining notes are on the crystal's structure and ground state.", "The gap in r²SCAN is typically 20 to 30% too narrow, by our tests."], "caution": "The crystal's structure or ground state is in some doubt; see the notes after the results.", "values": {"bulk_modulus_GPa": 178, "shear_modulus_GPa": 169, "young_modulus_GPa": 385, "poisson_ratio": 0.14, "elastically_stable": true, "elastic_constants_GPa": {"C11": 438, "C12": 53.1, "C13": 25.9, "C22": 508, "C23": 83.4, "C33": 352, "C44": 187, "C55": 165, "C66": 128}, "density_g_per_cm3": 3.23, "hydrostatic_bulk_modulus_GPa": 175, "bulk_modulus_bounds_GPa": [175, 180], "shear_modulus_bounds_GPa": [166, 172], "universal_anisotropy_index": 0.2, "bulk_over_shear_modulus": 1.05, "young_moduli_along_x_y_z_GPa": [432, 484, 338], "linear_compressibilities_along_x_y_z_per_TPa": [1.97, 1.37, 2.37], "longitudinal_sound_speed_km_per_s": 11.2, "transverse_sound_speed_km_per_s": 7.24, "mean_sound_speed_km_per_s": 7.94, "debye_temperature_K": 1226, "minimum_lattice_thermal_conductivity_W_per_m_K": 3.8}, "measured": ["Measured on B2O3 (amorphous): Debye temperature 271 K (from elastic constants, low-temperature limit).", "Measured on B2O3 (amorphous, glass): Debye temperature 279.1 K (from elastic constants, ultrasonic).", "Measured on B2O3 (amorphous): Poisson's ratio 0.26 (293 K).", "Measured on B2O3 (amorphous): Poisson's ratio 0.283 (bent-plate interference fringes).", "Measured on B2O3 (amorphous): Young's modulus 17 GPa.", "Measured on B2O3 (amorphous): bulk modulus 12.1 GPa (293 K).", "Measured on B2O3 (Cmc21): bulk modulus 169 GPa (powder, synchrotron X-ray diffraction in a diamond anvil cell).", "Measured on B2O3 (amorphous): density 1.843 g/cm³.", "Measured on B2O3 (amorphous): density 1812 kg/m³ (298 K).", "Measured on B2O3 (amorphous): density 1.85 g/cm³ (annealed glass).", "Measured on B2O3 (amorphous, glass): longitudinal speed of sound 3.6 km/s (ultrasonic).", "Measured on B2O3 (amorphous): longitudinal speed of sound 3315 m/s, or 3.315 km/s.", "Measured on B2O3 (amorphous): shear modulus 7 GPa.", "Measured on B2O3 (amorphous, glass): shear modulus 6.55 GPa (298 K).", "Measured on B2O3 (amorphous, glass): transverse speed of sound 1.933 km/s (ultrasonic)."], "structure": {"cell": {"a": 4.194, "b": 4.319, "c": 7.913}, "sites": [["B", "4a", 0.0544, 0.0825, 0.0003], ["B", "4a", 0.0903, 0.5746, 0.8312], ["O", "4a", -0.0014, 0.9115, 0.8319], ["O", "4a", 0.0856, 0.4447, 0.3634], ["O", "4a", 0.0891, 0.8931, 0.5336]], "relaxed_in": "r²SCAN", "starting_structure": "a calculated one from the Open Quantum Materials Database"}, "ground_state": {"method": "r²SCAN", "program": "dft", "energy_above_hull_meV_per_atom": 65, "magnetic_order": "none"}, "notes_on_the_results": {"notes": ["The remaining notes are on the crystal's structure and ground state.", "The crystal lies 65 meV per atom above another structure of this formula, a measured one (COD 1510796) in space group P3_121."]}, "run_times": {"this_property": ["r²SCAN relaxation in a fixed cell for the elastic constants, 7 runs (20 atoms, 144 k-points): from 6 s (1 step) to 21 s (5 steps) on 16 vCPUs, summing to 1.7 min."]}}